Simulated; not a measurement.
{"material": "amorphous Sc₀.₇Al₀.₃O₀.₉₁N₀.₃₉ on GaN", "family": "amorphous insulators on GaN and silicon carbide", "design": {"channel": "GaN", "host": "Sc", "guest": "Al", "share": 0.3, "nitrogen": 0.3}, "what": "one periodic stack of amorphous Sc₀.₇Al₀.₃O₀.₉₁N₀.₃₉ and GaN(0001), with two interfaces", "formula": "Al16Ga120Sc37H18N143O54", "method": "Quenched from the melt with the learned potential PET-MAD, and partly relaxed in r²SCAN with the channel's inner planes held. The barriers use this stack's line-up, HSE06 edges for the channel, and dielectric-dependent PBE0 edges for the vibrating glass. The channel is two mirrored halves, whose backs are capped with hydrogen and face each other across a gap.", "check_against_measurements": {"summary": "Barriers for holes were compared with 18 photoemission values from three groups, mostly of simple oxides on GaN. A change of insulator within one group's values was 0.63 eV off, against 1.03 eV for predicting no change, but among the metal oxides alone it was hardly better than predicting no change. Barriers for electrons failed the same check (1.6 eV off, no better than no change), and oxynitrides, the interface's own dipole and the other properties are unchecked.", "properties": {"barrier for holes": {"bar": "missed, with an error in a change of 0.63 eV, where 0.5 was allowed and predicting no change gives 1.03", "least_change_taken_as_resolved": "0.65 eV"}}, "failed": {"barrier for electrons": "an error in a change of 1.63 eV, against a bar of 0.50 and 1.60 for predicting no change"}}, "known_limit": "Against 12 measured cases on GaN and SiC, ten of this method's conduction edges were within about 0.8 eV, as often high as low. MgO's was about 3 eV too low, and that of an oxide of Al and Ti 1.5 eV too high. So a change in the barrier for electrons between insulators was no better than predicting none.", "caveats": ["By our own rule, a cell is partly crystallised if its cations' strongest Bragg peak is over half a perfect crystal's. Glassy ones have 0.15 to 0.4 of it, and some lie between.", "The hybrid's gaps of these glasses can miss those of real films by about 2 eV either way. Silica's is 9.9 eV against a measured 8.9 (Afanas'ev and Stesmans, 2000), and MgO's barriers on GaN are 2.3 eV for holes and 0.1 for electrons, against a measured 1.2 and 2.8 (Supardan and colleagues, 2019)."], "quench_ps": 13.8, "partly_crystallised": false, "strongest_bragg_peak_of_the_cations": 0.336, "barriers_ev": {"electrons": 1.881, "holes": -0.664}, "r2scan_gap_at_one_k_point_ev": 1.196, "largest_force_left_ev_angstrom": 0.067, "structure_from_learned_potential": {"lattice_angstrom": [[9.567, 5.524, 0.0], [-9.567, 5.524, 0.0], [0.0, 0.0, 46.495]], "sites_fractional": [["Ga", 0.0024, 0.5077, 0.6053], ["Ga", 0.1694, 0.8363, 0.6025], ["Ga", 0.0022, 0.0086, 0.6011], ["Ga", 0.1697, 0.3422, 0.6007], ["Ga", 0.3334, 0.6732, 0.603], ["Ga", 0.3376, 0.1726, 0.6024], ["Ga", 0.5018, 0.5074, 0.6023], ["Ga", 0.6656, 0.8419, 0.6024], ["Ga", 0.5014, 0.0043, 0.607], ["Ga", 0.668, 0.3379, 0.6044], ["Ga", 0.8338, 0.6719, 0.6019], ["Ga", 0.836, 0.178, 0.6042], ["N", 0.1652, 0.6698, 0.5888], ["N", 0.3363, 0.0047, 0.5902], ["N", 0.1712, 0.174, 0.589], ["N", 0.3367, 0.5071, 0.5887], ["N", 0.5003, 0.841, 0.5892], ["N", 0.5038, 0.3404, 0.5898], ["N", 0.6679, 0.6748, 0.5894], ["N", 0.8342, 0.0094, 0.59], ["N", 0.6668, 0.1709, 0.591], ["N", 0.8337, 0.5037, 0.5901], ["N", 0.0025, 0.8397, 0.5896], ["N", 0.0007, 0.3402, 0.5895], ["Ga", 0.1662, 0.6664, 0.5474], ["Ga", 0.3345, 0.0002, 0.5479], ["Ga", 0.1678, 0.1677, 0.5469], ["Ga", 0.3341, 0.5015, 0.547], ["Ga", 0.4997, 0.8347, 0.5476], ["Ga", 0.5011, 0.3343, 0.5476], ["Ga", 0.6667, 0.6678, 0.5473], ["Ga", 0.833, 0.0015, 0.5475], ["Ga", 0.666, 0.1666, 0.5484], ["Ga", 0.8337, 0.4999, 0.5479], ["Ga", 0.0008, 0.8339, 0.5473], ["Ga", 0.9992, 0.3342, 0.5475], ["N", 0.0, 0.5, 0.5338], ["N", 0.1667, 0.8333, 0.5338], ["N", 0.0, 0.0, 0.5338], ["N", 0.1667, 0.3333, 0.5338], ["N", 0.3333, 0.6667, 0.5338], ["N", 0.3333, 0.1667, 0.5338], ["N", 0.5, 0.5, 0.5338], ["N", 0.6667, 0.8333, 0.5338], ["N", 0.5, 0.0, 0.5338], ["N", 0.6667, 0.3333, 0.5338], ["N", 0.8333, 0.6667, 0.5338], ["N", 0.8333, 0.1667, 0.5338], ["Ga", 0.0, 0.5, 0.4917], ["Ga", 0.1667, 0.8333, 0.4917], ["Ga", 0.0, 0.0, 0.4917], ["Ga", 0.1667, 0.3333, 0.4917], ["Ga", 0.3333, 0.6667, 0.4917], ["Ga", 0.3333, 0.1667, 0.4917], ["Ga", 0.5, 0.5, 0.4917], ["Ga", 0.6667, 0.8333, 0.4917], ["Ga", 0.5, 0.0, 0.4917], ["Ga", 0.6667, 0.3333, 0.4917], ["Ga", 0.8333, 0.6667, 0.4917], ["Ga", 0.8333, 0.1667, 0.4917], ["N", 0.1667, 0.6667, 0.478], ["N", 0.3333, 1.0, 0.478], ["N", 0.1667, 0.1667, 0.478], ["N", 0.3333, 0.5, 0.478], ["N", 0.5, 0.8333, 0.478], ["N", 0.5, 0.3333, 0.478], ["N", 0.6667, 0.6667, 0.478], ["N", 0.8333, 1.0, 0.478], ["N", 0.6667, 0.1667, 0.478], ["N", 0.8333, 0.5, 0.478], ["N", 0.0, 0.8333, 0.478], ["N", 1.0, 0.3333, 0.478], ["Ga", 0.1667, 0.6667, 0.4359], ["Ga", 0.3333, 1.0, 0.4359], ["Ga", 0.1667, 0.1667, 0.4359], ["Ga", 0.3333, 0.5, 0.4359], ["Ga", 0.5, 0.8333, 0.4359], ["Ga", 0.5, 0.3333, 0.4359], ["Ga", 0.6667, 0.6667, 0.4359], ["Ga", 0.8333, 1.0, 0.4359], ["Ga", 0.6667, 0.1667, 0.4359], ["Ga", 0.8333, 0.5, 0.4359], ["Ga", 0.0, 0.8333, 0.4359], ["Ga", 1.0, 0.3333, 0.4359], ["N", 0.0, 0.5, 0.4221], ["N", 0.1667, 0.8333, 0.4221], ["N", 0.0, 0.0, 0.4221], ["N", 0.1667, 0.3333, 0.4221], ["N", 0.3333, 0.6667, 0.4221], ["N", 0.3333, 0.1667, 0.4221], ["N", 0.5, 0.5, 0.4221], ["N", 0.6667, 0.8333, 0.4221], ["N", 0.5, 0.0, 0.4221], ["N", 0.6667, 0.3333, 0.4221], ["N", 0.8333, 0.6667, 0.4221], ["N", 0.8333, 0.1667, 0.4221], ["Ga", 0.0, 0.5, 0.38], ["Ga", 0.1667, 0.8333, 0.38], ["Ga", 0.0, 0.0, 0.38], ["Ga", 0.1667, 0.3333, 0.38], ["Ga", 0.3333, 0.6667, 0.38], ["Ga", 0.3333, 0.1667, 0.38], ["Ga", 0.5, 0.5, 0.38], ["Ga", 0.6667, 0.8333, 0.38], ["Ga", 0.5, 0.0, 0.38], ["Ga", 0.6667, 0.3333, 0.38], ["Ga", 0.8333, 0.6667, 0.38], ["Ga", 0.8333, 0.1667, 0.38], ["N", 0.1667, 0.6667, 0.3663], ["N", 0.3333, 1.0, 0.3663], ["N", 0.1667, 0.1667, 0.3663], ["N", 0.3333, 0.5, 0.3663], ["N", 0.5, 0.8333, 0.3663], ["N", 0.5, 0.3333, 0.3663], ["N", 0.6667, 0.6667, 0.3663], ["N", 0.8333, 1.0, 0.3663], ["N", 0.6667, 0.1667, 0.3663], ["N", 0.8333, 0.5, 0.3663], ["N", 0.0, 0.8333, 0.3663], ["N", 1.0, 0.3333, 0.3663], ["H", 0.3333, 1.0, 0.3443], ["H", 0.1667, 0.1667, 0.3443], ["H", 0.3333, 0.5, 0.3443], ["H", 0.5, 0.8333, 0.3443], ["H", 0.6667, 0.6667, 0.3443], ["H", 0.6667, 0.1667, 0.3443], ["H", 0.8333, 0.5, 0.3443], ["H", 0.0, 0.8333, 0.3443], ["H", 1.0, 0.3333, 0.3443], ["Ga", 0.9965, 0.4926, 0.9991], ["Ga", 0.1672, 0.8318, 0.0007], ["Ga", 0.0002, 0.0001, 0.0075], ["Ga", 0.1735, 0.3409, 0.9964], ["Ga", 0.3357, 0.6655, 0.0022], ["Ga", 0.3387, 0.1658, 0.9995], ["Ga", 0.5034, 0.4981, 0.0011], ["Ga", 0.6624, 0.8276, 0.0022], ["Ga", 0.4996, 0.9983, 0.003], ["Ga", 0.6664, 0.3324, 0.9972], ["Ga", 0.8317, 0.6607, 0.9979], ["Ga", 0.8341, 0.1655, 0.0005], ["N", 0.1635, 0.6624, 0.0133], ["N", 0.3307, 0.9973, 0.0146], ["N", 0.1691, 0.1697, 0.0114], ["N", 0.3351, 0.4978, 0.014], ["N", 0.4997, 0.8321, 0.016], ["N", 0.501, 0.331, 0.0142], ["N", 0.6705, 0.6646, 0.0142], ["N", 0.8315, 0.9969, 0.0142], ["N", 0.6685, 0.1668, 0.0139], ["N", 0.8344, 0.4985, 0.013], ["N", 0.9981, 0.8306, 0.013], ["N", 0.0047, 0.3312, 0.0129], ["Ga", 0.1658, 0.6655, 0.0558], ["Ga", 0.333, 1.0, 0.0564], ["Ga", 0.1697, 0.17, 0.0559], ["Ga", 0.3336, 0.4993, 0.056], ["Ga", 0.4997, 0.8331, 0.0572], ["Ga", 0.5013, 0.3332, 0.0557], ["Ga", 0.6674, 0.6658, 0.0561], ["Ga", 0.8314, 0.9999, 0.057], ["Ga", 0.6671, 0.1679, 0.0558], ["Ga", 0.833, 0.4992, 0.0552], ["Ga", 0.9992, 0.8305, 0.0564], ["Ga", 0.0015, 0.3338, 0.0554], ["N", 0.0, 0.5, 0.0696], ["N", 0.1667, 0.8333, 0.0696], ["N", 0.0, 0.0, 0.0696], ["N", 0.1667, 0.3333, 0.0696], ["N", 0.3333, 0.6667, 0.0696], ["N", 0.3333, 0.1667, 0.0696], ["N", 0.5, 0.5, 0.0696], ["N", 0.6667, 0.8333, 0.0696], ["N", 0.5, 0.0, 0.0696], ["N", 0.6667, 0.3333, 0.0696], ["N", 0.8333, 0.6667, 0.0696], ["N", 0.8333, 0.1667, 0.0696], ["Ga", 0.0, 0.5, 0.1117], ["Ga", 0.1667, 0.8333, 0.1117], ["Ga", 0.0, 0.0, 0.1117], ["Ga", 0.1667, 0.3333, 0.1117], ["Ga", 0.3333, 0.6667, 0.1117], ["Ga", 0.3333, 0.1667, 0.1117], ["Ga", 0.5, 0.5, 0.1117], ["Ga", 0.6667, 0.8333, 0.1117], ["Ga", 0.5, 0.0, 0.1117], ["Ga", 0.6667, 0.3333, 0.1117], ["Ga", 0.8333, 0.6667, 0.1117], ["Ga", 0.8333, 0.1667, 0.1117], ["N", 0.1667, 0.6667, 0.1255], ["N", 0.3333, 1.0, 0.1255], ["N", 0.1667, 0.1667, 0.1255], ["N", 0.3333, 0.5, 0.1255], ["N", 0.5, 0.8333, 0.1255], ["N", 0.5, 0.3333, 0.1255], ["N", 0.6667, 0.6667, 0.1255], ["N", 0.8333, 1.0, 0.1255], ["N", 0.6667, 0.1667, 0.1255], ["N", 0.8333, 0.5, 0.1255], ["N", 0.0, 0.8333, 0.1255], ["N", 1.0, 0.3333, 0.1255], ["Ga", 0.1667, 0.6667, 0.1676], ["Ga", 0.3333, 1.0, 0.1676], ["Ga", 0.1667, 0.1667, 0.1676], ["Ga", 0.3333, 0.5, 0.1676], ["Ga", 0.5, 0.8333, 0.1676], ["Ga", 0.5, 0.3333, 0.1676], ["Ga", 0.6667, 0.6667, 0.1676], ["Ga", 0.8333, 1.0, 0.1676], ["Ga", 0.6667, 0.1667, 0.1676], ["Ga", 0.8333, 0.5, 0.1676], ["Ga", 0.0, 0.8333, 0.1676], ["Ga", 1.0, 0.3333, 0.1676], ["N", 0.0, 0.5, 0.1813], ["N", 0.1667, 0.8333, 0.1813], ["N", 0.0, 0.0, 0.1813], ["N", 0.1667, 0.3333, 0.1813], ["N", 0.3333, 0.6667, 0.1813], ["N", 0.3333, 0.1667, 0.1813], ["N", 0.5, 0.5, 0.1813], ["N", 0.6667, 0.8333, 0.1813], ["N", 0.5, 0.0, 0.1813], ["N", 0.6667, 0.3333, 0.1813], ["N", 0.8333, 0.6667, 0.1813], ["N", 0.8333, 0.1667, 0.1813], ["Ga", 0.0, 0.5, 0.2234], ["Ga", 0.1667, 0.8333, 0.2234], ["Ga", 0.0, 0.0, 0.2234], ["Ga", 0.1667, 0.3333, 0.2234], ["Ga", 0.3333, 0.6667, 0.2234], ["Ga", 0.3333, 0.1667, 0.2234], ["Ga", 0.5, 0.5, 0.2234], ["Ga", 0.6667, 0.8333, 0.2234], ["Ga", 0.5, 0.0, 0.2234], ["Ga", 0.6667, 0.3333, 0.2234], ["Ga", 0.8333, 0.6667, 0.2234], ["Ga", 0.8333, 0.1667, 0.2234], ["N", 0.1667, 0.6667, 0.2372], ["N", 0.3333, 1.0, 0.2372], ["N", 0.1667, 0.1667, 0.2372], ["N", 0.3333, 0.5, 0.2372], ["N", 0.5, 0.8333, 0.2372], ["N", 0.5, 0.3333, 0.2372], ["N", 0.6667, 0.6667, 0.2372], ["N", 0.8333, 1.0, 0.2372], ["N", 0.6667, 0.1667, 0.2372], ["N", 0.8333, 0.5, 0.2372], ["N", 0.0, 0.8333, 0.2372], ["N", 1.0, 0.3333, 0.2372], ["H", 0.3333, 1.0, 0.2591], ["H", 0.1667, 0.1667, 0.2591], ["H", 0.3333, 0.5, 0.2591], ["H", 0.5, 0.8333, 0.2591], ["H", 0.6667, 0.6667, 0.2591], ["H", 0.6667, 0.1667, 0.2591], ["H", 0.8333, 0.5, 0.2591], ["H", 0.0, 0.8333, 0.2591], ["H", 1.0, 0.3333, 0.2591], ["Sc", 0.8283, 0.472, 0.9304], ["Sc", 0.0307, 0.0444, 0.7215], ["N", 0.515, 0.1538, 0.9129], ["O", 0.3416, 0.3581, 0.6896], ["O", 0.1728, 0.6089, 0.7996], ["O", 0.6853, 0.0104, 0.694], ["Al", 0.6609, 0.5219, 0.8145], ["O", 0.1579, 0.0178, 0.6858], ["N", 0.1817, 0.9654, 0.905], ["O", 0.5099, 0.5002, 0.9615], ["Al", 0.6904, 0.7633, 0.8328], ["N", 0.5345, 0.8697, 0.7491], ["N", 0.6716, 0.5337, 0.6936], ["O", 0.8293, 0.6781, 0.6419], ["O", 0.8201, 0.2893, 0.9117], ["O", 0.999, 0.4797, 0.9584], ["N", 0.504, 0.0019, 0.6482], ["Sc", 0.1625, 0.6592, 0.9423], ["Sc", 0.0189, 0.1565, 0.8181], ["Al", 0.5475, 0.2584, 0.772], ["N", 0.6945, 0.4527, 0.8937], ["N", 0.3752, 0.8198, 0.8572], ["O", 0.17, 0.3509, 0.6411], ["Sc", 0.3292, 0.9906, 0.6694], ["Sc", 0.3407, 0.9997, 0.9342], ["O", 0.2113, 0.3083, 0.8063], ["N", 0.6702, 0.7297, 0.7389], ["Al", 0.5208, 0.0088, 0.7697], ["O", 0.5276, 0.3457, 0.8028], ["Sc", 0.5123, 0.4629, 0.8816], ["O", 0.3029, 0.8064, 0.6889], ["Al", 0.6576, 0.2607, 0.8857], ["O", 0.58, 0.5753, 0.8435], ["N", 0.481, 0.6088, 0.9105], ["Sc", 0.5077, 0.3548, 0.6682], ["Sc", 0.8427, 0.7166, 0.7204], ["O", 0.0337, 0.7805, 0.7926], ["N", 0.3116, 0.5207, 0.7448], ["O", 0.2372, 0.0351, 0.8099], ["O", 0.493, 0.9782, 0.9632], ["Sc", 0.6716, 0.6902, 0.6667], ["Sc", 0.5009, 0.532, 0.7266], ["Sc", 0.0051, 0.8138, 0.9287], ["N", 0.0109, 0.5104, 0.6463], ["O", 0.342, 0.6746, 0.9626], ["O", 0.9867, 0.1762, 0.7429], ["Sc", 0.1812, 0.1871, 0.6634], ["N", 0.5392, 0.3602, 0.7407], ["Al", 0.6229, 0.7796, 0.7739], ["Al", 0.3979, 0.186, 0.7272], ["Al", 0.6317, 0.8505, 0.7166], ["N", 0.8045, 0.4984, 0.8284], ["O", 0.6607, 0.8541, 0.6431], ["Al", 0.3704, 0.4637, 0.9374], ["O", 0.6292, 0.8061, 0.9634], ["N", 0.6768, 0.1987, 0.7786], ["Sc", 0.4942, 0.7866, 0.8884], ["N", 0.414, 0.0815, 0.7561], ["Al", 0.49, 0.828, 0.9465], ["O", 0.3372, 0.8038, 0.9186], ["Sc", 0.5631, 0.9656, 0.8364], ["Sc", 0.255, 0.79, 0.8212], ["Sc", 0.1329, 0.373, 0.7226], ["Al", 0.7094, 0.4301, 0.7227], ["Sc", 0.1927, 0.4581, 0.7837], ["O", 0.196, 0.3729, 0.9551], ["N", 0.8502, 0.8694, 0.6902], ["Al", 0.5004, 0.2841, 0.9374], ["O", 0.6101, 0.9329, 0.9179], ["Sc", 0.3342, 0.2369, 0.8218], ["O", 0.8328, 0.663, 0.9574], ["Al", 0.8936, 0.8103, 0.7819], ["Sc", 0.0488, 0.9126, 0.833], ["Sc", 0.0008, 0.848, 0.6644], ["Sc", 0.7685, 0.3008, 0.8205], ["Sc", 0.3441, 0.5297, 0.6666], ["O", 0.3802, 0.3282, 0.9178], ["N", 0.6658, 0.3286, 0.9573], ["O", 0.4317, 0.9322, 0.8025], ["O", 0.3571, 0.1573, 0.9606], ["Sc", 0.6605, 0.1698, 0.6736], ["O", 0.1977, 0.7729, 0.7499], ["O", 0.8521, 0.7898, 0.8524], ["O", 0.4684, 0.1683, 0.6926], ["N", 0.7158, 0.6906, 0.7955], ["Sc", 0.8713, 0.241, 0.7637], ["O", 0.5057, 0.5159, 0.6431], ["Al", 0.0274, 0.3569, 0.6604], ["O", 0.2214, 0.1295, 0.7379], ["O", 0.9369, 0.2742, 0.8046], ["Sc", 0.1983, 0.154, 0.8912], ["O", 0.8428, 0.1575, 0.9611], ["O", 0.9497, 0.9701, 0.8007], ["O", 0.3432, 0.1819, 0.6428], ["O", 0.1583, 0.8262, 0.9605], ["O", 0.8384, 0.8221, 0.9128], ["O", 0.3617, 0.2818, 0.8626], ["O", 0.6325, 0.86, 0.8081], ["O", 0.8475, 0.559, 0.7449], ["Sc", 0.8406, 0.0219, 0.6668], ["Sc", 0.2104, 0.8085, 0.8844], ["Sc", 0.6636, 0.1335, 0.9374], ["O", 0.1657, 0.8269, 0.6434], ["Sc", 0.3349, 0.731, 0.7295], ["N", 0.5022, 0.7073, 0.6908], ["O", 0.0045, 0.0227, 0.641], ["O", 0.9782, 0.6903, 0.6896], ["O", 0.1551, 0.492, 0.6876], ["N", 0.0546, 0.0787, 0.8554], ["Sc", 0.9879, 0.275, 0.9338], ["Al", 0.4865, 0.8297, 0.6615], ["Al", 0.1761, 0.6739, 0.6619], ["O", 0.9779, 0.8775, 0.7472], ["Sc", 0.8711, 0.962, 0.8822], ["O", 0.0315, 0.4331, 0.7538], ["N", 0.6628, 0.1717, 0.8526], ["O", 0.0191, 0.1482, 0.9096], ["N", 0.0244, 0.6559, 0.9093], ["N", 0.3323, 0.6811, 0.6428], ["Sc", 0.8704, 0.6146, 0.8643], ["O", 0.8521, 0.2051, 0.6463], ["O", 0.026, 0.2057, 0.6864], ["Sc", 0.844, 0.5178, 0.6677], ["O", 0.092, 0.7651, 0.8494], ["Sc", 0.2042, 0.9629, 0.7664], ["Sc", 0.6688, 0.6876, 0.9371], ["Sc", 0.0306, 0.6205, 0.7689], ["O", 0.6647, 0.3396, 0.6453], ["O", 0.6715, 0.8723, 0.8621], ["O", 0.7761, 0.3483, 0.699]]}, "structure_after_r2scan": {"lattice_angstrom": [[9.567, 5.524, 0.0], [-9.567, 5.524, 0.0], [0.0, 0.0, 46.495]], "sites_fractional": [["Ga", 0.9997, 0.5039, 0.6055], ["Ga", 0.166, 0.8327, 0.6029], ["Ga", 0.9988, 0.0046, 0.6016], ["Ga", 0.1665, 0.3384, 0.601], ["Ga", 0.3302, 0.6695, 0.6032], ["Ga", 0.3341, 0.169, 0.6028], ["Ga", 0.4986, 0.5035, 0.6028], ["Ga", 0.6628, 0.838, 0.6026], ["Ga", 0.4983, 0.0003, 0.6072], ["Ga", 0.6648, 0.3343, 0.6048], ["Ga", 0.8306, 0.6682, 0.6023], ["Ga", 0.8328, 0.1743, 0.6045], ["N", 0.1626, 0.667, 0.5888], ["N", 0.3332, 0.0014, 0.5904], ["N", 0.1677, 0.1703, 0.5891], ["N", 0.3339, 0.5033, 0.5888], ["N", 0.4979, 0.8374, 0.5893], ["N", 0.5007, 0.3369, 0.59], ["N", 0.665, 0.6711, 0.5896], ["N", 0.8313, 0.0059, 0.5901], ["N", 0.6641, 0.1679, 0.591], ["N", 0.8309, 0.5005, 0.5903], ["N", 0.9994, 0.8361, 0.5898], ["N", 0.9978, 0.3365, 0.5896], ["Ga", 0.1658, 0.6662, 0.5476], ["Ga", 0.3342, 0.9999, 0.5482], ["Ga", 0.1675, 0.1674, 0.5473], ["Ga", 0.3339, 0.5011, 0.5473], ["Ga", 0.4994, 0.8344, 0.5479], ["Ga", 0.5008, 0.3341, 0.5478], ["Ga", 0.6664, 0.6674, 0.5475], ["Ga", 0.8327, 0.0013, 0.5478], ["Ga", 0.6658, 0.1662, 0.5486], ["Ga", 0.8334, 0.4995, 0.5482], ["Ga", 0.0005, 0.8335, 0.5476], ["Ga", 0.999, 0.334, 0.5477], ["N", 0.0, 0.5, 0.5338], ["N", 0.1667, 0.8333, 0.5338], ["N", 0.0, 0.0, 0.5338], ["N", 0.1667, 0.3333, 0.5338], ["N", 0.3333, 0.6667, 0.5338], ["N", 0.3333, 0.1667, 0.5338], ["N", 0.5, 0.5, 0.5338], ["N", 0.6667, 0.8333, 0.5338], ["N", 0.5, 0.0, 0.5338], ["N", 0.6667, 0.3333, 0.5338], ["N", 0.8333, 0.6667, 0.5338], ["N", 0.8333, 0.1667, 0.5338], ["Ga", 0.0, 0.5, 0.4917], ["Ga", 0.1667, 0.8333, 0.4917], ["Ga", 0.0, 0.0, 0.4917], ["Ga", 0.1667, 0.3333, 0.4917], ["Ga", 0.3333, 0.6667, 0.4917], ["Ga", 0.3333, 0.1667, 0.4917], ["Ga", 0.5, 0.5, 0.4917], ["Ga", 0.6667, 0.8333, 0.4917], ["Ga", 0.5, 0.0, 0.4917], ["Ga", 0.6667, 0.3333, 0.4917], ["Ga", 0.8333, 0.6667, 0.4917], ["Ga", 0.8333, 0.1667, 0.4917], ["N", 0.1667, 0.6667, 0.478], ["N", 0.3333, 1.0, 0.478], ["N", 0.1667, 0.1667, 0.478], ["N", 0.3333, 0.5, 0.478], ["N", 0.5, 0.8333, 0.478], ["N", 0.5, 0.3333, 0.478], ["N", 0.6667, 0.6667, 0.478], ["N", 0.8333, 1.0, 0.478], ["N", 0.6667, 0.1667, 0.478], ["N", 0.8333, 0.5, 0.478], ["N", 0.0, 0.8333, 0.478], ["N", 1.0, 0.3333, 0.478], ["Ga", 0.1667, 0.6667, 0.4359], ["Ga", 0.3333, 1.0, 0.4359], ["Ga", 0.1667, 0.1667, 0.4359], ["Ga", 0.3333, 0.5, 0.4359], ["Ga", 0.5, 0.8333, 0.4359], ["Ga", 0.5, 0.3333, 0.4359], ["Ga", 0.6667, 0.6667, 0.4359], ["Ga", 0.8333, 1.0, 0.4359], ["Ga", 0.6667, 0.1667, 0.4359], ["Ga", 0.8333, 0.5, 0.4359], ["Ga", 0.0, 0.8333, 0.4359], ["Ga", 1.0, 0.3333, 0.4359], ["N", 0.0, 0.5, 0.4221], ["N", 0.1667, 0.8333, 0.4221], ["N", 0.0, 0.0, 0.4221], ["N", 0.1667, 0.3333, 0.4221], ["N", 0.3333, 0.6667, 0.4221], ["N", 0.3333, 0.1667, 0.4221], ["N", 0.5, 0.5, 0.4221], ["N", 0.6667, 0.8333, 0.4221], ["N", 0.5, 0.0, 0.4221], ["N", 0.6667, 0.3333, 0.4221], ["N", 0.8333, 0.6667, 0.4221], ["N", 0.8333, 0.1667, 0.4221], ["Ga", 0.0, 0.5, 0.38], ["Ga", 0.1667, 0.8333, 0.38], ["Ga", 0.0, 0.0, 0.38], ["Ga", 0.1667, 0.3333, 0.38], ["Ga", 0.3333, 0.6667, 0.38], ["Ga", 0.3333, 0.1667, 0.38], ["Ga", 0.5, 0.5, 0.38], ["Ga", 0.6667, 0.8333, 0.38], ["Ga", 0.5, 0.0, 0.38], ["Ga", 0.6667, 0.3333, 0.38], ["Ga", 0.8333, 0.6667, 0.38], ["Ga", 0.8333, 0.1667, 0.38], ["N", 0.1667, 0.6667, 0.3663], ["N", 0.3333, 1.0, 0.3663], ["N", 0.1667, 0.1667, 0.3663], ["N", 0.3333, 0.5, 0.3663], ["N", 0.5, 0.8333, 0.3663], ["N", 0.5, 0.3333, 0.3663], ["N", 0.6667, 0.6667, 0.3663], ["N", 0.8333, 1.0, 0.3663], ["N", 0.6667, 0.1667, 0.3663], ["N", 0.8333, 0.5, 0.3663], ["N", 0.0, 0.8333, 0.3663], ["N", 1.0, 0.3333, 0.3663], ["H", 0.3333, 1.0, 0.3443], ["H", 0.1667, 0.1667, 0.3443], ["H", 0.3333, 0.5, 0.3443], ["H", 0.5, 0.8333, 0.3443], ["H", 0.6667, 0.6667, 0.3443], ["H", 0.6667, 0.1667, 0.3443], ["H", 0.8333, 0.5, 0.3443], ["H", 0.0, 0.8333, 0.3443], ["H", 1.0, 0.3333, 0.3443], ["Ga", 0.997, 0.4911, 0.9986], ["Ga", 0.1678, 0.8306, 0.0002], ["Ga", 0.001, 0.9995, 0.0068], ["Ga", 0.1744, 0.3397, 0.996], ["Ga", 0.336, 0.6642, 0.002], ["Ga", 0.3406, 0.1645, 0.999], ["Ga", 0.504, 0.4968, 0.0008], ["Ga", 0.6623, 0.8258, 0.0016], ["Ga", 0.5005, 0.9967, 0.0021], ["Ga", 0.6675, 0.3312, 0.9965], ["Ga", 0.8321, 0.6595, 0.9976], ["Ga", 0.8346, 0.1639, 1.0], ["N", 0.164, 0.6613, 0.0133], ["N", 0.332, 0.9959, 0.0144], ["N", 0.1707, 0.1689, 0.0114], ["N", 0.3357, 0.4966, 0.0139], ["N", 0.5003, 0.831, 0.0159], ["N", 0.5021, 0.33, 0.0141], ["N", 0.671, 0.6635, 0.0142], ["N", 0.8318, 0.9952, 0.0141], ["N", 0.669, 0.1651, 0.0137], ["N", 0.8353, 0.4975, 0.0129], ["N", 0.9991, 0.8301, 0.013], ["N", 0.0052, 0.3296, 0.0128], ["Ga", 0.1656, 0.6653, 0.0554], ["Ga", 0.3332, 0.9997, 0.0559], ["Ga", 0.1699, 0.1702, 0.0555], ["Ga", 0.3336, 0.4991, 0.0556], ["Ga", 0.4997, 0.8332, 0.0568], ["Ga", 0.5014, 0.3332, 0.0554], ["Ga", 0.6674, 0.6657, 0.0557], ["Ga", 0.8313, 0.9997, 0.0566], ["Ga", 0.6671, 0.1678, 0.0554], ["Ga", 0.8331, 0.4991, 0.0548], ["Ga", 0.9992, 0.8303, 0.0561], ["Ga", 0.0015, 0.3337, 0.055], ["N", 0.0, 0.5, 0.0696], ["N", 0.1667, 0.8333, 0.0696], ["N", 0.0, 0.0, 0.0696], ["N", 0.1667, 0.3333, 0.0696], ["N", 0.3333, 0.6667, 0.0696], ["N", 0.3333, 0.1667, 0.0696], ["N", 0.5, 0.5, 0.0696], ["N", 0.6667, 0.8333, 0.0696], ["N", 0.5, 0.0, 0.0696], ["N", 0.6667, 0.3333, 0.0696], ["N", 0.8333, 0.6667, 0.0696], ["N", 0.8333, 0.1667, 0.0696], ["Ga", 0.0, 0.5, 0.1117], ["Ga", 0.1667, 0.8333, 0.1117], ["Ga", 0.0, 0.0, 0.1117], ["Ga", 0.1667, 0.3333, 0.1117], ["Ga", 0.3333, 0.6667, 0.1117], ["Ga", 0.3333, 0.1667, 0.1117], ["Ga", 0.5, 0.5, 0.1117], ["Ga", 0.6667, 0.8333, 0.1117], ["Ga", 0.5, 0.0, 0.1117], ["Ga", 0.6667, 0.3333, 0.1117], ["Ga", 0.8333, 0.6667, 0.1117], ["Ga", 0.8333, 0.1667, 0.1117], ["N", 0.1667, 0.6667, 0.1255], ["N", 0.3333, 1.0, 0.1255], ["N", 0.1667, 0.1667, 0.1255], ["N", 0.3333, 0.5, 0.1255], ["N", 0.5, 0.8333, 0.1255], ["N", 0.5, 0.3333, 0.1255], ["N", 0.6667, 0.6667, 0.1255], ["N", 0.8333, 1.0, 0.1255], ["N", 0.6667, 0.1667, 0.1255], ["N", 0.8333, 0.5, 0.1255], ["N", 0.0, 0.8333, 0.1255], ["N", 1.0, 0.3333, 0.1255], ["Ga", 0.1667, 0.6667, 0.1676], ["Ga", 0.3333, 1.0, 0.1676], ["Ga", 0.1667, 0.1667, 0.1676], ["Ga", 0.3333, 0.5, 0.1676], ["Ga", 0.5, 0.8333, 0.1676], ["Ga", 0.5, 0.3333, 0.1676], ["Ga", 0.6667, 0.6667, 0.1676], ["Ga", 0.8333, 1.0, 0.1676], ["Ga", 0.6667, 0.1667, 0.1676], ["Ga", 0.8333, 0.5, 0.1676], ["Ga", 0.0, 0.8333, 0.1676], ["Ga", 1.0, 0.3333, 0.1676], ["N", 0.0, 0.5, 0.1813], ["N", 0.1667, 0.8333, 0.1813], ["N", 0.0, 0.0, 0.1813], ["N", 0.1667, 0.3333, 0.1813], ["N", 0.3333, 0.6667, 0.1813], ["N", 0.3333, 0.1667, 0.1813], ["N", 0.5, 0.5, 0.1813], ["N", 0.6667, 0.8333, 0.1813], ["N", 0.5, 0.0, 0.1813], ["N", 0.6667, 0.3333, 0.1813], ["N", 0.8333, 0.6667, 0.1813], ["N", 0.8333, 0.1667, 0.1813], ["Ga", 0.0, 0.5, 0.2234], ["Ga", 0.1667, 0.8333, 0.2234], ["Ga", 0.0, 0.0, 0.2234], ["Ga", 0.1667, 0.3333, 0.2234], ["Ga", 0.3333, 0.6667, 0.2234], ["Ga", 0.3333, 0.1667, 0.2234], ["Ga", 0.5, 0.5, 0.2234], ["Ga", 0.6667, 0.8333, 0.2234], ["Ga", 0.5, 0.0, 0.2234], ["Ga", 0.6667, 0.3333, 0.2234], ["Ga", 0.8333, 0.6667, 0.2234], ["Ga", 0.8333, 0.1667, 0.2234], ["N", 0.1667, 0.6667, 0.2372], ["N", 0.3333, 1.0, 0.2372], ["N", 0.1667, 0.1667, 0.2372], ["N", 0.3333, 0.5, 0.2372], ["N", 0.5, 0.8333, 0.2372], ["N", 0.5, 0.3333, 0.2372], ["N", 0.6667, 0.6667, 0.2372], ["N", 0.8333, 1.0, 0.2372], ["N", 0.6667, 0.1667, 0.2372], ["N", 0.8333, 0.5, 0.2372], ["N", 0.0, 0.8333, 0.2372], ["N", 1.0, 0.3333, 0.2372], ["H", 0.3333, 1.0, 0.2591], ["H", 0.1667, 0.1667, 0.2591], ["H", 0.3333, 0.5, 0.2591], ["H", 0.5, 0.8333, 0.2591], ["H", 0.6667, 0.6667, 0.2591], ["H", 0.6667, 0.1667, 0.2591], ["H", 0.8333, 0.5, 0.2591], ["H", 0.0, 0.8333, 0.2591], ["H", 1.0, 0.3333, 0.2591], ["Sc", 0.8297, 0.4657, 0.9291], ["Sc", 0.0273, 0.0342, 0.7222], ["N", 0.5168, 0.1477, 0.9125], ["O", 0.3345, 0.3509, 0.6897], ["O", 0.1619, 0.5948, 0.7996], ["O", 0.6761, 0.9989, 0.6939], ["Al", 0.6615, 0.5146, 0.8141], ["O", 0.1514, 0.0097, 0.6859], ["N", 0.1805, 0.9592, 0.9046], ["O", 0.5098, 0.4964, 0.9615], ["Al", 0.6896, 0.7561, 0.8323], ["N", 0.5312, 0.8584, 0.7494], ["N", 0.6648, 0.5228, 0.6935], ["O", 0.8238, 0.6709, 0.6421], ["O", 0.823, 0.2839, 0.9115], ["O", 0.0001, 0.476, 0.9584], ["N", 0.4973, 0.9937, 0.6481], ["Sc", 0.1621, 0.6556, 0.942], ["Sc", 0.0171, 0.1501, 0.8177], ["Al", 0.545, 0.2474, 0.772], ["N", 0.6949, 0.4453, 0.8932], ["N", 0.3711, 0.8079, 0.8569], ["O", 0.1642, 0.3434, 0.6412], ["Sc", 0.3208, 0.9798, 0.6701], ["Sc", 0.341, 0.9945, 0.9333], ["O", 0.2093, 0.2993, 0.8054], ["N", 0.6588, 0.713, 0.7389], ["Al", 0.5166, 0.9967, 0.77], ["O", 0.5288, 0.3379, 0.8027], ["Sc", 0.5114, 0.4533, 0.881], ["O", 0.2928, 0.7972, 0.6893], ["Al", 0.6569, 0.2541, 0.8848], ["O", 0.5836, 0.5684, 0.8436], ["N", 0.4787, 0.6013, 0.9104], ["Sc", 0.5012, 0.3461, 0.6686], ["Sc", 0.8337, 0.7055, 0.7211], ["O", 0.0323, 0.7729, 0.7929], ["N", 0.3046, 0.5116, 0.7446], ["O", 0.2356, 0.0299, 0.8099], ["O", 0.494, 0.9734, 0.9627], ["Sc", 0.665, 0.681, 0.6672], ["Sc", 0.4915, 0.5173, 0.7271], ["Sc", 0.0037, 0.809, 0.9281], ["N", 0.0059, 0.5033, 0.6462], ["O", 0.3404, 0.6721, 0.9628], ["O", 0.9849, 0.1689, 0.743], ["Sc", 0.1751, 0.1798, 0.6641], ["N", 0.533, 0.348, 0.7407], ["Al", 0.6178, 0.7677, 0.7739], ["Al", 0.3934, 0.1736, 0.7277], ["Al", 0.6253, 0.8383, 0.7167], ["N", 0.8062, 0.4926, 0.8276], ["O", 0.6566, 0.8468, 0.643], ["Al", 0.3709, 0.4558, 0.9371], ["O", 0.6267, 0.8008, 0.9632], ["N", 0.6728, 0.1862, 0.7789], ["Sc", 0.4928, 0.7788, 0.8878], ["N", 0.4115, 0.0701, 0.7562], ["Al", 0.4876, 0.8218, 0.9458], ["O", 0.3374, 0.7985, 0.9184], ["Sc", 0.56, 0.9568, 0.8357], ["Sc", 0.2483, 0.7766, 0.8208], ["Sc", 0.1271, 0.3645, 0.7224], ["Al", 0.7027, 0.4194, 0.7229], ["Sc", 0.1807, 0.444, 0.7835], ["O", 0.1967, 0.3677, 0.955], ["N", 0.8419, 0.8602, 0.6906], ["Al", 0.5023, 0.2774, 0.9369], ["O", 0.6097, 0.9249, 0.9176], ["Sc", 0.3339, 0.2313, 0.8213], ["O", 0.8322, 0.6616, 0.9576], ["Al", 0.8922, 0.8025, 0.7825], ["Sc", 0.0495, 0.9078, 0.8328], ["Sc", 0.9936, 0.8398, 0.6651], ["Sc", 0.7676, 0.2936, 0.8199], ["Sc", 0.3382, 0.5231, 0.6671], ["O", 0.3826, 0.3214, 0.9178], ["N", 0.6674, 0.3244, 0.9569], ["O", 0.4252, 0.9201, 0.8025], ["O", 0.3601, 0.1521, 0.9605], ["Sc", 0.653, 0.1596, 0.6742], ["O", 0.194, 0.7622, 0.7502], ["O", 0.8512, 0.7851, 0.8521], ["O", 0.4619, 0.1586, 0.6926], ["N", 0.7143, 0.6829, 0.7953], ["Sc", 0.8662, 0.2318, 0.763], ["O", 0.4992, 0.5079, 0.6433], ["Al", 0.0217, 0.3488, 0.6606], ["O", 0.2174, 0.1169, 0.7381], ["O", 0.9387, 0.2705, 0.8034], ["Sc", 0.1946, 0.1474, 0.8905], ["O", 0.8434, 0.152, 0.961], ["O", 0.9481, 0.9632, 0.8006], ["O", 0.3364, 0.1756, 0.6428], ["O", 0.1573, 0.8227, 0.9603], ["O", 0.8365, 0.8159, 0.9125], ["O", 0.3587, 0.276, 0.8622], ["O", 0.6285, 0.8499, 0.8079], ["O", 0.841, 0.5476, 0.7448], ["Sc", 0.8349, 0.0148, 0.6673], ["Sc", 0.2077, 0.801, 0.884], ["Sc", 0.6647, 0.1243, 0.9362], ["O", 0.1586, 0.8193, 0.6435], ["Sc", 0.3308, 0.721, 0.7298], ["N", 0.4962, 0.6994, 0.6904], ["O", 0.9987, 0.0149, 0.6413], ["O", 0.9703, 0.6816, 0.6898], ["O", 0.149, 0.484, 0.6874], ["N", 0.0512, 0.0729, 0.8553], ["Sc", 0.9877, 0.2692, 0.9331], ["Al", 0.4842, 0.8231, 0.6613], ["Al", 0.1702, 0.6659, 0.6622], ["O", 0.9706, 0.8656, 0.7475], ["Sc", 0.8672, 0.9537, 0.8815], ["O", 0.0245, 0.4239, 0.7529], ["N", 0.6642, 0.1639, 0.8522], ["O", 0.0168, 0.1406, 0.9096], ["N", 0.0241, 0.6498, 0.9094], ["N", 0.3273, 0.6752, 0.6429], ["Sc", 0.8691, 0.6083, 0.8631], ["O", 0.8465, 0.1981, 0.6462], ["O", 0.0189, 0.1985, 0.6862], ["Sc", 0.8376, 0.5093, 0.6681], ["O", 0.0894, 0.7577, 0.8493], ["Sc", 0.2026, 0.9531, 0.7668], ["Sc", 0.6678, 0.6833, 0.9365], ["Sc", 0.0246, 0.6103, 0.7688], ["O", 0.6589, 0.332, 0.6453], ["O", 0.6686, 0.8641, 0.8616], ["O", 0.7689, 0.3382, 0.6991]]}, "definitions": "The barrier for holes is the channel's valence edge less the insulator's, and that for electrons is the insulator's conduction edge less the channel's. By our own rule, the glass's valence edge passes over one filled level for every 20 anions, which in oxides usually puts it 0.2 to 0.7 eV under the highest, and with nitrogen can put it further. Its conduction edge passes over up to as many empty levels that are spread over fewer than ten atoms.", "run_times": ["r²SCAN and HSE06 on the channel's crystal (4 atoms): 11 s on 16 vCPUs (Intel Xeon).", "melt, quench and vibrations of the glass with PET-MAD, 6 runs (115 atoms): 3,488 to 3,741 s each on 4 vCPUs (AMD EPYC).", "r²SCAN relaxation of the glass in the DFT code, 6 runs (115 atoms): 104 to 946 s each on 16 vCPUs (AMD EPYC, Intel Xeon).", "levels of the glass in the DFT code, once with HSE06 and twice with dielectric-dependent PBE0, 6 runs (115 atoms): 232 to 732 s each on 16 vCPUs (AMD EPYC, Intel Xeon).", "melt and quench of the insulator on the channel with PET-MAD, 10 runs (298 atoms): 1,463 to 2,697 s each on 16 vCPUs (AMD EPYC).", "r²SCAN relaxation of the stack in the DFT code, 10 runs (388 atoms): 318 to 894 s each on 16 vCPUs (AMD EPYC, Intel Xeon)."]}